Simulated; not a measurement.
{"subject": "Diffusion of H as an interstitial, at charge -1, along the (011) twin boundary of HfO2 (monoclinic)", "series": ["Interstitials diffusing along the (011) twin boundary of HfO2 (monoclinic), in which the moving element or its charge changes", "Diffusion of H as an interstitial, at charge -1, along grain boundaries of HfO2 (monoclinic), in which the boundary changes"], "method": "Plane-wave PAW r²SCAN, at a cutoff of 540 eV, with no spin–orbit coupling, zero-point energy, tunnelling or entropy. The periodic cell has 324 sites and one defect, 9.5 Å from its images. Its size is fixed, as are the atoms at its second boundary, 17.1 Å away on one side and 15.7 Å on the other side. The perfect crystal's cell has 240 sites, and meshes that are about as dense. A learned potential proposed the defect's forms and the hops between them, some of several atoms at once, within about 4.5 Å of the boundary. An optimiser of ours then relaxed on r²SCAN's forces the forms that might be lowest, and the forms and saddles of the lowest routes, aiming at 0.03 eV/Å, on 2 k-points and with a Gaussian smearing of 0.01 eV. Those runs had no spin. For some lesser hop it found only a path that stays under the route's top, and no saddle. Hops in which atoms pass from site to site in a ring round the cell were left out. Each relaxed hop was traced from end to end, in steps that move no atom by more than about 0.7 Å, so a short one may have no points but its ends and its top. No frequencies were calculated. Each energy is a single point on 2 k-points, with a search for lower electronic states, extrapolated from a smearing of 0.01 eV. In the hybrids that search is the program's lighter one. The other methods are such single points on r²SCAN's deciding structures, on 2 k-points, scaled to their own volume of HfO2: HSE06 (510 eV, lengths × 1), DD-PBE0 (510 eV, lengths × 1.001) and PBEsol (510 eV, lengths × 0.9974). Lengths, charges and moments are r²SCAN's. DD-PBE0 is a dielectric-dependent hybrid, whose share of exact exchange, 0.22, is one over r²SCAN's electronic permittivity of the host. The cell's charge is fixed, on a uniform background, with no correction for its images. Levels are means over the k-points, counted from the perfect crystal's valence edge. One with little share near the defect is the host's. The cell's charge bends the bands, and so shifts them by tenths of an eV or more. A route is a chain of hops that carries H on without end, at least partly along the named direction, and its migration barrier is its highest point over that defect's lowest form. Each migration barrier counts from the lowest state in its own cell, so where the boundary binds the mover it can have a higher one than the crystal and still carry more.", "known_errors": "In random cases with a gap, a second search, twice as hard and on another potential, changed the easiest direction's value by 0.14 eV on average (10% of the mean value), and by over 0.1 eV in 2 of 12, and the other direction's by 0.05 eV on average (3% of the mean value), and by over 0.1 eV in 1 of 10. In tests, mostly of metals' grain boundaries, a new search in a cell of about twice the area changed the easiest direction's value by 0.15 eV on average (8% of the mean value), and by over 0.1 eV in 7 of 12, and the other direction's by 0.13 eV on average (6% of the mean value), and by over 0.1 eV in 3 of 11. One ordered boundary or interface at 0 K isn't a real one, which is more disordered and has many routes.", "lab_check": "This sort missed its lab check, of migration barriers in oxides. The mean error of r²SCAN was 2.69 eV for 6 measured activation energies, none in HfO₂ (75% of their size, with all of ours too low). Differences between movers in one oxide were off by 2.33 eV, or 166% of their measured size. A measured one can include the cost of forming the defect, which a migration barrier doesn't.", "clean_boundary": {"method": "r²SCAN", "crystal": "monoclinic", "disorientation_deg": 89.54, "energy_J_m2": 0.725, "excess_volume_A": -0.14, "roomiest_hole_radius_A": 2.13, "roomiest_hole_radius_in_the_bulk_A": 2.03, "repeat_in_coincidence_cells": 1, "found_by": "A search of 1,266 trials on interatomic potentials, ranked by the learned PET-MAD, varied the grains' slide, the boundary's number of atoms and its repeat, at the crystal's composition. r²SCAN relaxed the lowest candidates, and this is the lowest of those that ended soundly, or the simplest that ties with it. Another form lies within 3% of its energy.", "electron's_potential_in_the_upper_grain_over_the_lower_eV": -0.46, "parted_faces": "That work of separation is to the faces that its cut leaves. "}, "gap_of_the_perfect_crystal_eV": {"r²SCAN": 4.59, "HSE06": 5.68, "DD-PBE0": 6.15, "PBEsol": 4.0}, "doubts": ["Some of these results are doubtful; see the notes after them."], "in_the_perfect_crystal": [{"defect": "H as an interstitial", "searched": {"PET-MAD": {"starts": 88, "forms": 6, "paths": 100}, "r²SCAN": {"forms": 7, "paths": 5, "further_tops_looked_at": 18}}, "forms": [{"form": "A", "H": {"neighbours_A": {"Hf": [1.98, 1.99], "O": [2.15, 2.17, 2.17, 2.24]}, "next_atom_beyond_those_A": 2.52, "Voronoi_volume_A3": 9.7, "Bader_charge_e": -0.53}, "levels": {"r²SCAN": {"highest_filled": {"eV": 1.01, "share_near_the_defect": 0.86}, "lowest_empty": {"eV": 4.62, "share_near_the_defect": 0.02}}, "HSE06": {"highest_filled": {"eV": 1.2, "share_near_the_defect": 0.88}, "lowest_empty": {"eV": 5.72, "share_near_the_defect": 0.02}}}, "over_the_lowest_form_eV": {"r²SCAN": 0.0}}], "main_hops": [{"hop": 1, "between_forms": ["A", "A"], "atoms_that_move_A": [["H", 2.58]], "H_at_the_top": {"neighbours_A": {"Hf": [2.02, 2.1], "O": [2.23, 2.25, 2.27, 2.28]}, "next_atom_beyond_those_A": 2.6, "Voronoi_volume_A3": 11.1, "Bader_charge_e": -0.56}, "levels": {"r²SCAN": {"highest_filled": {"eV": 1.35, "share_near_the_defect": 0.89}, "lowest_empty": {"eV": 4.62, "share_near_the_defect": 0.04}}}, "top_over_its_two_ends_eV": {"r²SCAN": [0.43, 0.43]}, "top_over_the_lowest_form_eV": {"r²SCAN": 0.43}}, {"hop": 2, "between_forms": ["A", "A"], "atoms_that_move_A": [["H", 4.11]], "H_at_the_top": {"neighbours_A": {"Hf": [1.83, 1.87], "O": [1.95, 2.04, 2.05, 2.11]}, "next_atom_beyond_those_A": 2.57, "Voronoi_volume_A3": 9.7, "Bader_charge_e": -0.48}, "levels": {"r²SCAN": {"highest_filled": {"eV": 1.42, "share_near_the_defect": 0.89}, "lowest_empty": {"eV": 4.62, "share_near_the_defect": 0.08}}, "HSE06": {"highest_filled": {"eV": 1.61, "share_near_the_defect": 0.9}, "lowest_empty": {"eV": 5.72, "share_near_the_defect": 0.08}}}, "top_over_its_two_ends_eV": {"r²SCAN": [1.63, 1.63]}, "top_over_the_lowest_form_eV": {"r²SCAN": 1.63}}], "lowest_route_in_any_direction": {"hops_in_a_repeat": 4, "repeat_A": 5.29, "highest_hop": 2, "migration_barrier_eV": {"r²SCAN": 1.63, "HSE06": 1.63, "DD-PBE0": 1.62, "PBEsol": 1.56}}}], "at_the_boundary": [{"defect": "H as an interstitial", "searched": {"PET-MAD": {"starts": 224, "forms": 57, "paths": 153}, "r²SCAN": {"forms": 31, "paths": 7, "further_tops_looked_at": 23}}, "forms": [{"form": "A", "H": {"height_A": 3.49, "neighbours_A": {"Hf": [1.97, 2.15], "O": [2.22, 2.25, 2.32, 2.34, 2.5, 2.51]}, "next_atom_beyond_those_A": 2.62, "Voronoi_volume_A3": 10.5, "Bader_charge_e": -0.55}, "levels": {"r²SCAN": {"highest_filled": {"eV": 0.69, "share_near_the_defect": 0.79}, "lowest_empty": {"eV": 4.53, "share_near_the_defect": 0.01}}, "HSE06": {"highest_filled": {"eV": 0.86, "share_near_the_defect": 0.84}, "lowest_empty": {"eV": 5.64, "share_near_the_defect": 0.01}}}, "over_the_lowest_form_eV": {"r²SCAN": 0.0}}, {"form": "B", "H": {"height_A": 1.08, "neighbours_A": {"Hf": [2.14, 2.19, 2.27], "O": [2.25, 2.41, 2.41, 2.59, 2.66]}, "next_atom_beyond_those_A": 2.75, "Voronoi_volume_A3": 11.9, "Bader_charge_e": -0.61}, "antisites": ["H on O"], "atoms_between_sites": ["O", "O"], "host_atoms_well_off_their_sites": 2, "levels": {"r²SCAN": {"highest_filled": {"eV": 0.44, "share_near_the_defect": 0.77}, "lowest_empty": {"eV": 4.58, "share_near_the_defect": 0.0}}}, "over_the_lowest_form_eV": {"r²SCAN": 0.43}}, {"form": "C", "H": {"height_A": 0.35, "neighbours_A": {"Hf": [1.93, 2.08], "O": [2.16, 2.22, 2.24, 2.33, 2.43, 2.44]}, "next_atom_beyond_those_A": 2.52, "Voronoi_volume_A3": 9.4, "Bader_charge_e": -0.52}, "levels": {"r²SCAN": {"highest_filled": {"eV": 0.88, "share_near_the_defect": 0.85}, "lowest_empty": {"eV": 4.52, "share_near_the_defect": 0.0}}}, "over_the_lowest_form_eV": {"r²SCAN": 0.54}}, {"form": "D", "H": {"height_A": 0.42, "neighbours_A": {"Hf": [2.12, 2.16, 2.17], "O": [2.19, 2.27, 2.44, 2.51, 2.62]}, "next_atom_beyond_those_A": 2.73, "Voronoi_volume_A3": 11.3, "Bader_charge_e": -0.6}, "atoms_between_sites": ["H", "O", "O", "O"], "host_atoms_well_off_their_sites": 3, "levels": {"r²SCAN": {"highest_filled": {"eV": 0.59, "share_near_the_defect": 0.7}, "lowest_empty": {"eV": 4.53, "share_near_the_defect": 0.0}}}, "over_the_lowest_form_eV": {"r²SCAN": 0.68}}, {"form": "E", "H": {"height_A": 1.54, "neighbours_A": {"Hf": [1.81, 1.82]}, "next_atom_beyond_those_A": 2.1, "Voronoi_volume_A3": 9.4, "Bader_charge_e": -0.53}, "levels": {"r²SCAN": {"highest_filled": {"eV": 1.04, "share_near_the_defect": 0.8}, "lowest_empty": {"eV": 4.53, "share_near_the_defect": 0.0}}}, "over_the_lowest_form_eV": {"r²SCAN": 0.7}}, {"form": "F", "H": {"height_A": 0.58, "neighbours_A": {"Hf": [2.0, 2.03], "O": [2.15, 2.16, 2.29, 2.41]}, "next_atom_beyond_those_A": 2.59, "Voronoi_volume_A3": 10.4, "Bader_charge_e": -0.53}, "atoms_between_sites": ["H", "O"], "host_atoms_well_off_their_sites": 1, "levels": {"r²SCAN": {"highest_filled": {"eV": 1.0, "share_near_the_defect": 0.83}, "lowest_empty": {"eV": 4.53, "share_near_the_defect": 0.0}}}, "over_the_lowest_form_eV": {"r²SCAN": 1.07}}, {"form": "G", "H": {"height_A": 1.2, "neighbours_A": {"Hf": [1.94, 2.04], "O": [2.18, 2.2, 2.23, 2.36, 2.45]}, "next_atom_beyond_those_A": 2.59, "Voronoi_volume_A3": 10.1, "Bader_charge_e": -0.55}, "antisites": ["H on O"], "atoms_between_sites": ["O"], "host_atoms_well_off_their_sites": 1, "levels": {"r²SCAN": {"highest_filled": {"eV": 1.13, "share_near_the_defect": 0.82}, "lowest_empty": {"eV": 4.52, "share_near_the_defect": 0.0}}}, "over_the_lowest_form_eV": {"r²SCAN": 1.41}}], "main_hops": [{"hop": 1, "between_forms": ["C", "F"], "atoms_that_move_A": [["H", 1.76], ["O", 1.1]], "H_at_the_top": {"height_A": 0.22, "neighbours_A": {"Hf": [1.99, 2.03], "O": [2.13, 2.15, 2.18, 2.26, 2.48]}, "next_atom_beyond_those_A": 2.67, "Voronoi_volume_A3": 9.8, "Bader_charge_e": -0.52}, "levels": {"r²SCAN": {"highest_filled": {"eV": 1.35, "share_near_the_defect": 0.9}, "lowest_empty": {"eV": 4.51, "share_near_the_defect": 0.0}}}, "top_over_its_two_ends_eV": {"r²SCAN": [0.76, 0.23]}, "top_over_the_lowest_form_eV": {"r²SCAN": 1.3}}, {"hop": 2, "between_forms": ["D", "C"], "atoms_that_move_A": [["H", 2.8], ["O", 1.46], ["O", 1.19], ["O", 0.88]], "H_at_the_top": {"height_A": 0.09, "neighbours_A": {"Hf": [1.79], "O": [1.95]}, "next_atom_beyond_those_A": 2.2, "Voronoi_volume_A3": 10.5, "Bader_charge_e": -0.51}, "levels": {"r²SCAN": {"highest_filled": {"eV": 1.79, "share_near_the_defect": 0.96}, "lowest_empty": {"eV": 4.52, "share_near_the_defect": 0.0}}}, "top_over_its_two_ends_eV": {"r²SCAN": [0.66, 0.8]}, "top_over_the_lowest_form_eV": {"r²SCAN": 1.34}}, {"hop": 3, "between_forms": ["G", "E"], "atoms_that_move_A": [["H", 1.97], ["O", 1.19], ["O", 0.88]], "H_at_the_top": {"height_A": 1.24, "neighbours_A": {"Hf": [1.95, 2.16, 2.37], "O": [2.18, 2.19, 2.35, 2.37]}, "next_atom_beyond_those_A": 2.65, "Voronoi_volume_A3": 10.5, "Bader_charge_e": -0.58}, "levels": {"r²SCAN": {"highest_filled": {"eV": 1.05, "share_near_the_defect": 0.9}, "lowest_empty": {"eV": 4.53, "share_near_the_defect": 0.0}}, "HSE06": {"highest_filled": {"eV": 1.22, "share_near_the_defect": 0.91}, "lowest_empty": {"eV": 5.64, "share_near_the_defect": 0.0}}}, "top_over_its_two_ends_eV": {"r²SCAN": [0.01, 0.72]}, "top_over_the_lowest_form_eV": {"r²SCAN": 1.42}}, {"hop": 4, "between_forms": ["G", "B"], "atoms_that_move_A": [["O", 1.53], ["O", 1.38]], "O_at_the_top": {"height_A": 0.32, "neighbours_A": {"Hf": [1.94, 2.05], "H": [2.1]}, "next_atom_beyond_those_A": 2.37, "Voronoi_volume_A3": 11.4, "Bader_charge_e": -1.31}, "levels": {"r²SCAN": {"highest_filled": {"eV": 1.21, "share_near_the_defect": 0.9}, "lowest_empty": {"eV": 4.52, "share_near_the_defect": 0.01}}, "HSE06": {"highest_filled": {"eV": 1.41, "share_near_the_defect": 0.91}, "lowest_empty": {"eV": 5.63, "share_near_the_defect": 0.01}}}, "top_over_its_two_ends_eV": {"r²SCAN": [0.03, 1.01]}, "top_over_the_lowest_form_eV": {"r²SCAN": 1.45}}], "lowest_route_along_[100]": {"hops_in_a_repeat": 8, "repeat_A": {"[100]": 0.87, "normal to [100]": 7.36}, "highest_hop": 4, "migration_barrier_eV": {"r²SCAN": 1.45, "HSE06": 1.42, "DD-PBE0": 1.4, "PBEsol": 1.42}}, "lowest_route_along_the_normal_to_[100]": {"hops_in_a_repeat": 8, "repeat_A": {"[100]": 0.87, "normal to [100]": 7.36}, "highest_hop": 4, "migration_barrier_eV": {"r²SCAN": 1.45, "HSE06": 1.42, "DD-PBE0": 1.4, "PBEsol": 1.42}}}], "result": {"in the perfect crystal": {"migration_barrier_eV": {"r²SCAN": 1.63, "HSE06": 1.63, "DD-PBE0": 1.62, "PBEsol": 1.56}}, "along [100]": {"migration_barrier_eV": {"r²SCAN": 1.45, "HSE06": 1.42, "DD-PBE0": 1.4, "PBEsol": 1.42}}, "along the normal to [100]": {"migration_barrier_eV": {"r²SCAN": 1.45, "HSE06": 1.42, "DD-PBE0": 1.4, "PBEsol": 1.42}}, "easiest_direction_less_the_perfect_crystal_eV": {"r²SCAN": -0.18, "HSE06": -0.21, "DD-PBE0": -0.22, "PBEsol": -0.14}, "agreement": "The methods agree on the sign. In r²SCAN, HSE06, DD-PBE0 and PBEsol the migration barrier is lower along the boundary. They span 0.08 eV, or 36% of the largest. A charged cell gives no segregation energy, so this doesn't say whether the boundary carries more or less than the crystal. A barrier can be higher only because the defect is bound.", "log10_rates": {"about": "The common logarithm of (kT/h) exp(−E/kT), per second, with that migration barrier as E. The prefactor is assumed, and entropies and correlation are left out, so it may be off by a few powers of ten. It's for a defect that is already there.", "at_400_C": {"easiest direction": {"r²SCAN": 2.3, "HSE06": 2.5, "DD-PBE0": 2.7, "PBEsol": 2.5, "spread": 0.4}, "perfect crystal": {"r²SCAN": 0.9, "HSE06": 0.9, "DD-PBE0": 1.0, "PBEsol": 1.5, "spread": 0.6}}, "at_1000_C": {"easiest direction": {"r²SCAN": 7.7, "HSE06": 7.8, "DD-PBE0": 7.9, "PBEsol": 7.8, "spread": 0.2}, "perfect crystal": {"r²SCAN": 7.0, "HSE06": 7.0, "DD-PBE0": 7.0, "PBEsol": 7.2, "spread": 0.2}}}}, "structures": {"of": "H as an interstitial, at the boundary, relaxed in r²SCAN", "cell_A": [[9.3556, -7.3571, 0.0], [5.9847, 7.3571, 0.0], [-0.0218, 0.1695, 32.8333]], "boundary_at_z_A": 16.42, "symbols": "O O O Hf O O Hf O O O Hf O Hf O O O Hf O O Hf O O O Hf O Hf O O O Hf O O Hf O O O Hf O Hf O O Hf Hf O O Hf O Hf O O O O Hf O Hf O O Hf O Hf O O O O Hf O Hf O O Hf O Hf O O O O Hf O Hf O O Hf Hf O O O O Hf O Hf O O O Hf O O Hf O O Hf O Hf O O O O Hf O Hf O O Hf O Hf O O O O Hf O Hf O O Hf O Hf O O O O Hf O Hf O O O Hf Hf O O Hf O Hf O O O O Hf O Hf O O Hf O Hf O O O O Hf O Hf O O Hf O Hf O O O O Hf O Hf O O Hf Hf O O O O Hf O Hf O O O Hf O O Hf O O Hf O Hf O O O O Hf O Hf O O Hf O Hf O O O O Hf O Hf O O Hf O Hf O O O O Hf O Hf O O O Hf Hf O O Hf O Hf O O O O Hf O Hf O O Hf O Hf O O O O Hf O Hf O O Hf O Hf O O O O Hf O Hf O O Hf Hf O O O O Hf O Hf O O O Hf O O Hf O O Hf O Hf O O O O Hf O Hf O O Hf O Hf O O O O Hf O Hf O O Hf O Hf O O O O Hf O Hf O H", "lowest_form_A": [[0.29, 0.62, 0.23], [1.7, 5.39, 1.12], [0.68, 0.89, 30.3], [5.15, 6.66, 30.52], [4.06, 4.68, 30.62], [3.3, 1.21, 30.68], [4.84, 2.72, 30.76], [1.67, 5.6, 31.04], [1.12, 3.09, 32.28], [4.02, 6.58, 32.41], [2.14, 1.22, 32.44], [3.61, 2.86, 32.51], [2.81, 4.78, 32.51], [5.4, 0.62, 0.23], [6.82, 5.39, 1.12], [5.79, 0.89, 30.3], [10.27, 6.66, 30.52], [9.18, 4.68, 30.62], [8.42, 1.21, 30.68], [9.95, 2.72, 30.76], [6.78, 5.6, 31.04], [6.23, 3.09, 32.28], [9.13, 6.58, 32.41], [7.25, 1.22, 32.44], [8.73, 2.86, 32.51], [7.92, 4.78, 32.51], [10.51, 0.62, 0.23], [11.93, 5.39, 1.12], [10.91, 0.89, 30.3], [15.38, 6.66, 30.52], [14.29, 4.68, 30.62], [13.53, 1.21, 30.68], [15.07, 2.72, 30.76], [11.9, 5.6, 31.04], [11.35, 3.09, 32.28], [14.25, 6.58, 32.41], [12.37, 1.22, 32.44], [13.84, 2.86, 32.51], [13.04, 4.78, 32.51], [3.03, 0.94, 1.43], [4.08, 4.46, 1.46], [4.77, 2.35, 1.48], [5.2, 6.48, 1.66], [1.39, 2.93, 2.32], [0.2, 0.62, 2.7], [2.54, 4.57, 2.97], [3.58, 6.5, 3.2], [2.06, 1.17, 3.36], [3.67, 2.71, 3.37], [0.76, 5.45, 3.48], [0.99, 1.94, 4.92], [3.17, 4.63, 5.0], [4.77, 6.12, 5.07], [3.23, 0.8, 5.16], [4.31, 2.76, 5.43], [1.4, 6.72, 5.97], [5.46, 4.36, 6.04], [1.66, 0.93, 6.67], [2.74, 2.87, 6.92], [2.11, 4.92, 6.94], [3.68, 6.4, 7.04], [5.02, 1.82, 7.22], [0.97, 5.56, 8.5], [2.31, 0.97, 8.69], [3.88, 2.46, 8.81], [3.24, 4.51, 8.82], [4.32, 6.45, 9.07], [0.53, 3.02, 9.7], [4.59, 0.66, 9.76], [1.67, 4.62, 10.32], [2.75, 6.57, 10.58], [1.21, 1.25, 10.68], [2.82, 2.74, 10.73], [5.0, 5.45, 10.82], [5.22, 1.92, 12.26], [2.32, 4.66, 12.36], [3.92, 6.2, 12.39], [2.41, 0.88, 12.54], [3.45, 2.81, 12.77], [5.79, 6.75, 13.06], [4.6, 4.44, 13.41], [0.79, 0.9, 14.09], [1.2, 5.03, 14.28], [1.9, 2.92, 14.28], [2.97, 6.43, 14.3], [4.29, 1.99, 14.61], [5.71, 6.79, 15.53], [3.16, 2.77, 16.05], [2.4, 4.7, 16.07], [3.81, 6.37, 16.14], [1.96, 0.98, 16.15], [4.89, 4.48, 16.24], [4.3, 1.97, 17.53], [1.14, 4.83, 17.79], [2.64, 6.34, 17.91], [1.91, 2.87, 17.93], [0.8, 0.91, 18.05], [5.26, 6.68, 18.27], [4.64, 4.3, 19.02], [3.45, 2.72, 19.4], [2.35, 0.83, 19.61], [3.78, 6.14, 19.72], [2.27, 4.64, 19.83], [5.11, 1.56, 19.91], [5.13, 5.76, 21.23], [2.79, 2.7, 21.42], [1.21, 1.26, 21.5], [2.78, 6.55, 21.65], [1.64, 4.62, 21.83], [0.42, 3.07, 22.29], [4.67, 0.7, 22.59], [4.32, 6.52, 23.07], [3.21, 4.54, 23.31], [3.88, 2.52, 23.36], [2.32, 1.06, 23.48], [0.86, 5.46, 23.65], [5.12, 2.11, 24.93], [3.66, 6.47, 25.1], [2.1, 5.01, 25.2], [2.75, 2.98, 25.3], [1.65, 1.03, 25.5], [1.31, 6.82, 25.98], [5.57, 4.46, 26.34], [4.33, 2.91, 26.74], [3.22, 0.95, 26.97], [4.76, 6.29, 27.06], [3.19, 4.83, 27.16], [0.83, 1.78, 27.33], [0.88, 6.0, 28.66], [3.69, 2.87, 28.75], [2.13, 1.43, 28.85], [3.63, 6.73, 28.96], [2.52, 4.84, 29.17], [1.3, 3.27, 29.53], [8.14, 0.94, 1.43], [9.2, 4.46, 1.46], [9.88, 2.35, 1.48], [10.31, 6.48, 1.66], [6.5, 2.93, 2.32], [5.31, 0.62, 2.7], [7.65, 4.57, 2.97], [8.69, 6.5, 3.2], [7.18, 1.17, 3.36], [8.79, 2.71, 3.37], [5.87, 5.45, 3.48], [6.1, 1.94, 4.92], [8.28, 4.63, 5.0], [9.88, 6.12, 5.07], [8.35, 0.8, 5.16], [9.43, 2.76, 5.43], [6.51, 6.72, 5.97], [10.57, 4.36, 6.04], [6.78, 0.93, 6.67], [7.86, 2.87, 6.92], [7.22, 4.92, 6.94], [8.79, 6.4, 7.04], [10.13, 1.82, 7.23], [6.08, 5.56, 8.51], [7.42, 0.98, 8.69], [8.99, 2.46, 8.81], [8.35, 4.51, 8.82], [9.44, 6.45, 9.07], [5.64, 3.02, 9.7], [9.7, 0.66, 9.76], [6.79, 4.62, 10.32], [7.86, 6.58, 10.58], [6.33, 1.26, 10.68], [7.93, 2.75, 10.74], [10.11, 5.45, 10.81], [10.33, 1.93, 12.26], [7.42, 4.67, 12.37], [9.04, 6.2, 12.39], [7.52, 0.89, 12.53], [8.56, 2.82, 12.78], [10.9, 6.75, 13.05], [9.72, 4.45, 13.4], [5.92, 0.89, 14.09], [6.31, 5.03, 14.3], [7.02, 2.93, 14.29], [8.07, 6.43, 14.32], [9.39, 1.99, 14.62], [10.83, 6.8, 15.51], [8.28, 2.76, 16.07], [7.51, 4.69, 16.09], [8.95, 6.34, 16.14], [7.07, 0.97, 16.15], [10.03, 4.49, 16.19], [9.38, 1.96, 17.57], [6.22, 4.86, 17.8], [7.76, 6.37, 17.89], [6.98, 2.88, 17.93], [5.94, 0.91, 18.04], [10.39, 6.7, 18.24], [9.69, 4.38, 18.89], [8.53, 2.8, 19.39], [7.52, 0.84, 19.61], [8.95, 6.15, 19.69], [7.38, 4.69, 19.82], [10.33, 2.01, 19.91], [10.22, 5.71, 21.23], [7.89, 2.74, 21.42], [6.34, 1.25, 21.5], [7.86, 6.6, 21.6], [6.75, 4.64, 21.82], [5.52, 3.08, 22.24], [9.73, 0.7, 22.5], [9.44, 6.51, 23.05], [8.33, 4.56, 23.29], [9.0, 2.53, 23.35], [7.42, 1.06, 23.48], [5.97, 5.42, 23.65], [10.2, 2.06, 24.93], [8.77, 6.47, 25.09], [7.21, 5.01, 25.2], [7.86, 2.98, 25.29], [6.77, 1.02, 25.5], [6.41, 6.83, 25.96], [10.67, 4.45, 26.31], [9.44, 2.9, 26.74], [8.33, 0.95, 26.97], [9.88, 6.29, 27.06], [8.3, 4.84, 27.16], [5.95, 1.78, 27.33], [6.0, 6.0, 28.66], [8.8, 2.87, 28.75], [7.24, 1.43, 28.85], [8.74, 6.73, 28.96], [7.63, 4.84, 29.16], [6.42, 3.27, 29.53], [13.25, 0.94, 1.43], [14.31, 4.46, 1.46], [15.0, 2.35, 1.48], [15.42, 6.48, 1.66], [11.62, 2.93, 2.32], [10.42, 0.62, 2.7], [12.76, 4.57, 2.97], [13.8, 6.5, 3.2], [12.29, 1.17, 3.36], [13.9, 2.71, 3.37], [10.99, 5.45, 3.48], [11.21, 1.94, 4.92], [13.4, 4.63, 5.0], [15.0, 6.12, 5.07], [13.46, 0.8, 5.16], [14.54, 2.76, 5.43], [11.63, 6.72, 5.97], [15.68, 4.36, 6.04], [11.89, 0.93, 6.67], [12.97, 2.87, 6.92], [12.34, 4.92, 6.94], [13.9, 6.4, 7.04], [15.24, 1.82, 7.23], [11.2, 5.56, 8.51], [12.54, 0.97, 8.69], [14.1, 2.46, 8.81], [13.46, 4.5, 8.82], [14.55, 6.45, 9.07], [10.76, 3.02, 9.7], [14.82, 0.66, 9.76], [11.9, 4.62, 10.32], [12.98, 6.58, 10.58], [11.44, 1.25, 10.69], [13.04, 2.74, 10.74], [15.22, 5.43, 10.8], [15.45, 1.92, 12.26], [12.54, 4.66, 12.36], [14.15, 6.21, 12.39], [12.63, 0.88, 12.53], [13.67, 2.81, 12.78], [16.04, 6.75, 12.99], [14.83, 4.44, 13.39], [11.0, 0.88, 14.08], [11.43, 5.04, 14.3], [12.12, 2.92, 14.28], [13.19, 6.43, 14.31], [14.5, 1.98, 14.62], [15.93, 6.78, 15.42], [13.33, 2.72, 16.07], [12.63, 4.69, 16.08], [14.09, 6.32, 16.16], [12.17, 0.95, 16.16], [15.15, 4.48, 16.21], [14.54, 1.99, 17.52], [11.36, 4.84, 17.79], [12.85, 6.36, 17.9], [12.14, 2.89, 17.93], [10.97, 0.86, 18.25], [15.39, 6.65, 18.06], [14.9, 4.31, 19.0], [13.67, 2.74, 19.4], [12.71, 0.87, 19.62], [14.07, 6.12, 19.69], [12.51, 4.68, 19.81], [15.36, 1.62, 19.9], [15.29, 5.65, 21.27], [13.02, 2.72, 21.42], [11.4, 1.2, 21.42], [12.96, 6.59, 21.59], [11.86, 4.61, 21.82], [10.68, 3.06, 22.33], [14.9, 0.71, 22.6], [14.53, 6.5, 23.05], [13.44, 4.56, 23.3], [14.08, 2.52, 23.35], [12.53, 1.05, 23.47], [11.09, 5.44, 23.64], [15.33, 2.1, 24.93], [13.88, 6.47, 25.1], [12.32, 5.01, 25.19], [12.97, 2.98, 25.28], [11.88, 1.02, 25.49], [11.52, 6.83, 25.96], [15.79, 4.46, 26.33], [14.55, 2.9, 26.74], [13.44, 0.95, 26.97], [14.99, 6.29, 27.06], [13.41, 4.83, 27.15], [11.06, 1.78, 27.33], [11.11, 5.99, 28.66], [13.91, 2.87, 28.75], [12.36, 1.43, 28.85], [13.85, 6.73, 28.96], [12.74, 4.84, 29.16], [11.53, 3.27, 29.53], [1.38, 7.18, 19.91]], "top_of_the_easiest_route_A": [[0.29, 0.62, 0.23], [1.7, 5.39, 1.12], [0.68, 0.89, 30.3], [5.15, 6.66, 30.52], [4.06, 4.68, 30.62], [3.3, 1.21, 30.68], [4.84, 2.72, 30.76], [1.67, 5.6, 31.04], [1.12, 3.09, 32.28], [4.02, 6.58, 32.41], [2.14, 1.22, 32.44], [3.61, 2.86, 32.51], [2.81, 4.78, 32.51], [5.4, 0.62, 0.23], [6.82, 5.39, 1.12], [5.79, 0.89, 30.3], [10.27, 6.66, 30.52], [9.18, 4.68, 30.62], [8.42, 1.21, 30.68], [9.95, 2.72, 30.76], [6.78, 5.6, 31.04], [6.23, 3.09, 32.28], [9.13, 6.58, 32.41], [7.25, 1.22, 32.44], [8.73, 2.86, 32.51], [7.92, 4.78, 32.51], [10.51, 0.62, 0.23], [11.93, 5.39, 1.12], [10.91, 0.89, 30.3], [15.38, 6.66, 30.52], [14.29, 4.68, 30.62], [13.53, 1.21, 30.68], [15.07, 2.72, 30.76], [11.9, 5.6, 31.04], [11.35, 3.09, 32.28], [14.25, 6.58, 32.41], [12.37, 1.22, 32.44], [13.84, 2.86, 32.51], [13.04, 4.78, 32.51], [3.03, 0.94, 1.43], [4.08, 4.46, 1.45], [4.77, 2.35, 1.48], [5.19, 6.48, 1.66], [1.39, 2.92, 2.31], [0.2, 0.62, 2.69], [2.54, 4.56, 2.97], [3.58, 6.49, 3.2], [2.06, 1.16, 3.35], [3.68, 2.7, 3.36], [0.76, 5.45, 3.47], [0.99, 1.93, 4.91], [3.18, 4.62, 4.99], [4.78, 6.12, 5.06], [3.24, 0.8, 5.15], [4.32, 2.76, 5.42], [1.41, 6.7, 5.96], [5.46, 4.35, 6.03], [1.67, 0.92, 6.66], [2.75, 2.86, 6.91], [2.12, 4.9, 6.92], [3.68, 6.39, 7.02], [5.02, 1.8, 7.21], [0.98, 5.54, 8.49], [2.32, 0.96, 8.68], [3.88, 2.44, 8.8], [3.25, 4.49, 8.8], [4.34, 6.43, 9.05], [0.54, 3.0, 9.69], [4.6, 0.64, 9.74], [1.69, 4.6, 10.3], [2.77, 6.55, 10.56], [1.22, 1.24, 10.68], [2.82, 2.72, 10.72], [5.03, 5.42, 10.78], [5.21, 1.89, 12.23], [2.35, 4.65, 12.33], [3.98, 6.18, 12.36], [2.41, 0.86, 12.53], [3.46, 2.8, 12.76], [5.82, 6.72, 13.05], [4.64, 4.42, 13.37], [0.79, 0.87, 14.1], [1.25, 5.01, 14.22], [1.9, 2.9, 14.27], [3.06, 6.41, 14.24], [4.27, 2.0, 14.6], [5.75, 6.75, 15.53], [3.14, 2.74, 16.05], [2.43, 4.68, 16.04], [3.84, 6.3, 16.1], [1.95, 0.98, 16.15], [4.93, 4.46, 16.21], [4.27, 1.97, 17.56], [1.16, 4.87, 17.85], [2.7, 6.35, 17.84], [1.88, 2.9, 17.94], [0.8, 0.88, 18.02], [5.31, 6.66, 18.28], [4.66, 4.29, 18.99], [3.44, 2.74, 19.4], [2.32, 0.84, 19.59], [3.81, 6.15, 19.69], [2.31, 4.64, 19.85], [5.05, 1.54, 19.95], [5.1, 5.77, 21.24], [2.77, 2.69, 21.44], [1.18, 1.26, 21.49], [2.7, 6.58, 21.62], [1.64, 4.62, 21.84], [0.41, 3.06, 22.29], [4.68, 0.72, 22.66], [4.29, 6.52, 23.05], [3.21, 4.56, 23.31], [3.87, 2.53, 23.38], [2.31, 1.07, 23.5], [0.86, 5.44, 23.68], [5.11, 2.13, 24.94], [3.65, 6.48, 25.1], [2.09, 5.02, 25.22], [2.74, 2.99, 25.3], [1.64, 1.03, 25.51], [1.29, 6.84, 25.98], [5.56, 4.47, 26.34], [4.33, 2.92, 26.75], [3.21, 0.96, 26.98], [4.76, 6.3, 27.07], [3.19, 4.84, 27.17], [0.82, 1.78, 27.34], [0.88, 6.0, 28.66], [3.68, 2.88, 28.76], [2.13, 1.43, 28.86], [3.62, 6.73, 28.97], [2.52, 4.84, 29.17], [1.3, 3.27, 29.53], [8.14, 0.94, 1.43], [9.2, 4.46, 1.45], [9.89, 2.35, 1.47], [10.31, 6.48, 1.66], [6.51, 2.92, 2.31], [5.31, 0.62, 2.69], [7.65, 4.56, 2.97], [8.69, 6.49, 3.2], [7.18, 1.16, 3.35], [8.79, 2.7, 3.36], [5.88, 5.45, 3.47], [6.11, 1.93, 4.91], [8.29, 4.62, 4.99], [9.89, 6.12, 5.06], [8.35, 0.8, 5.15], [9.43, 2.76, 5.42], [6.52, 6.71, 5.96], [10.57, 4.35, 6.03], [6.78, 0.92, 6.66], [7.86, 2.86, 6.9], [7.23, 4.9, 6.92], [8.8, 6.39, 7.03], [10.14, 1.8, 7.21], [6.1, 5.55, 8.49], [7.43, 0.96, 8.68], [9.0, 2.44, 8.8], [8.37, 4.49, 8.8], [9.44, 6.43, 9.06], [5.66, 3.0, 9.68], [9.72, 0.64, 9.73], [6.81, 4.59, 10.3], [7.87, 6.56, 10.57], [6.34, 1.24, 10.66], [7.94, 2.73, 10.71], [10.11, 5.41, 10.8], [10.34, 1.9, 12.21], [7.45, 4.64, 12.35], [9.04, 6.18, 12.38], [7.52, 0.86, 12.49], [8.57, 2.79, 12.76], [10.91, 6.72, 13.0], [9.73, 4.41, 13.4], [5.87, 0.88, 14.05], [6.35, 4.98, 14.3], [7.02, 2.89, 14.24], [8.08, 6.39, 14.32], [9.39, 1.9, 14.58], [10.8, 6.81, 15.42], [8.22, 2.53, 16.07], [7.57, 4.56, 16.1], [8.97, 6.28, 16.13], [6.83, 1.01, 16.12], [10.13, 4.57, 16.2], [9.48, 2.43, 17.64], [6.26, 4.82, 17.78], [7.79, 6.34, 17.88], [6.96, 2.83, 18.0], [5.9, 0.9, 18.1], [10.41, 6.68, 18.23], [9.82, 4.39, 19.13], [8.54, 2.83, 19.43], [7.46, 0.83, 19.64], [8.96, 6.17, 19.72], [7.4, 4.71, 19.83], [10.17, 1.67, 19.93], [10.25, 5.82, 21.27], [7.86, 2.74, 21.46], [6.32, 1.26, 21.52], [7.86, 6.61, 21.61], [6.73, 4.65, 21.84], [5.49, 3.1, 22.24], [9.75, 0.7, 22.58], [9.43, 6.53, 23.07], [8.31, 4.57, 23.3], [8.98, 2.54, 23.37], [7.42, 1.08, 23.5], [5.95, 5.44, 23.65], [10.21, 2.1, 24.93], [8.76, 6.48, 25.11], [7.2, 5.02, 25.2], [7.86, 3.0, 25.29], [6.75, 1.03, 25.51], [6.4, 6.84, 25.96], [10.67, 4.46, 26.35], [9.44, 2.91, 26.74], [8.32, 0.96, 26.97], [9.87, 6.3, 27.07], [8.3, 4.84, 27.16], [5.94, 1.78, 27.34], [6.0, 6.0, 28.66], [8.8, 2.88, 28.76], [7.24, 1.43, 28.86], [8.74, 6.73, 28.97], [7.63, 4.84, 29.17], [6.41, 3.27, 29.53], [13.26, 0.94, 1.43], [14.31, 4.46, 1.45], [15.0, 2.35, 1.48], [15.42, 6.48, 1.66], [11.62, 2.92, 2.31], [10.42, 0.62, 2.69], [12.76, 4.56, 2.97], [13.8, 6.49, 3.2], [12.29, 1.16, 3.35], [13.9, 2.7, 3.36], [10.99, 5.45, 3.47], [11.22, 1.93, 4.91], [13.4, 4.62, 4.99], [15.0, 6.12, 5.06], [13.47, 0.8, 5.15], [14.54, 2.76, 5.42], [11.63, 6.71, 5.96], [15.69, 4.35, 6.03], [11.9, 0.92, 6.66], [12.98, 2.86, 6.9], [12.34, 4.9, 6.93], [13.91, 6.39, 7.03], [15.25, 1.8, 7.22], [11.2, 5.55, 8.49], [12.55, 0.96, 8.67], [14.11, 2.45, 8.8], [13.47, 4.49, 8.8], [14.56, 6.43, 9.06], [10.77, 3.0, 9.66], [14.82, 0.65, 9.76], [11.91, 4.6, 10.31], [12.98, 6.55, 10.55], [11.46, 1.24, 10.65], [13.05, 2.73, 10.72], [15.24, 5.43, 10.8], [15.45, 1.9, 12.26], [12.56, 4.65, 12.35], [14.14, 6.18, 12.36], [12.66, 0.86, 12.49], [13.69, 2.81, 12.77], [16.01, 6.72, 13.01], [14.84, 4.43, 13.39], [11.06, 0.85, 14.0], [11.42, 5.03, 14.31], [12.11, 2.89, 14.24], [13.18, 6.45, 14.28], [14.5, 1.97, 14.63], [15.33, 7.6, 16.74], [13.24, 2.63, 16.05], [12.65, 4.61, 16.09], [13.98, 6.36, 16.13], [12.09, 0.93, 16.08], [15.27, 4.79, 16.18], [14.52, 1.96, 17.48], [11.38, 4.8, 17.84], [12.92, 6.35, 17.91], [12.12, 2.83, 17.95], [10.8, 0.89, 18.03], [15.85, 6.59, 18.92], [14.82, 4.29, 18.92], [13.64, 2.7, 19.38], [12.55, 0.81, 19.64], [14.09, 6.12, 19.78], [12.5, 4.65, 19.84], [15.3, 1.58, 19.9], [15.26, 5.59, 21.35], [13.0, 2.71, 21.43], [11.42, 1.25, 21.47], [12.96, 6.6, 21.64], [11.86, 4.64, 21.84], [10.62, 3.09, 22.26], [14.88, 0.7, 22.61], [14.54, 6.5, 23.1], [13.41, 4.55, 23.32], [14.08, 2.52, 23.37], [12.52, 1.06, 23.48], [11.06, 5.42, 23.67], [15.33, 2.11, 24.94], [13.87, 6.47, 25.12], [12.31, 5.01, 25.21], [12.96, 2.98, 25.3], [11.87, 1.03, 25.51], [11.51, 6.84, 25.96], [15.79, 4.46, 26.35], [14.55, 2.91, 26.75], [13.44, 0.96, 26.98], [14.98, 6.3, 27.07], [13.41, 4.84, 27.16], [11.05, 1.78, 27.34], [11.11, 6.0, 28.66], [13.91, 2.87, 28.76], [12.36, 1.43, 28.86], [13.85, 6.73, 28.97], [12.74, 4.84, 29.17], [11.53, 3.27, 29.53], [1.01, 6.67, 15.16]]}, "notes_on_the_results": {"doubts": ["For H as an interstitial, at the boundary: its route along [100] passes a form with an atom on another element's site, and such routes weren't sought systematically.", "For H as an interstitial, at the boundary: its route along the normal to [100] passes a form with an atom on another element's site, and such routes weren't sought systematically.", "For H as an interstitial, at the boundary: the two grains differ in potential, which draws its charge to one side, and which a real boundary's space charge would partly screen."]}, "run_times": ["search for forms and paths on the learned potential PET-MAD, 3 runs (241 to 325 atoms): 2 to 13,675 s each on 16 vCPUs (AMD EPYC, AMD EPYC 9755).", "r²SCAN relaxations of forms, paths and saddles in the DFT code, 80 runs (241 to 325 atoms): 13 to 434 s each on one H100.", "search for forms and paths on the learned potential PET-MAD, 22 runs (241 to 325 atoms): 1 to 5,617 s each on 8 vCPUs (AMD EPYC, AMD EPYC 9755, Intel Xeon).", "r²SCAN single point, with a search for lower electronic states, in the DFT code, 15 runs (240 to 325 atoms): 27 to 51 s each on one H100.", "HSE06 stresses of the perfect crystal, for its lattice, in the DFT code (12 atoms): 42 s on 16 vCPUs (AMD EPYC).", "HSE06 single point, with a search for lower electronic states, in the DFT code, 5 runs (241 to 325 atoms): 83 to 156 s each on one H100.", "r²SCAN electronic permittivity of the perfect crystal (12 atoms): 29 s on 16 vCPUs (AMD EPYC).", "DD-PBE0 stresses of the perfect crystal, for its lattice, in the DFT code (12 atoms): 34 s on 16 vCPUs (AMD EPYC).", "DD-PBE0 single point, with a search for lower electronic states, in the DFT code, 5 runs (241 to 325 atoms): 98 to 189 s each on one H100.", "PBEsol stresses of the perfect crystal, for its lattice, in the DFT code (12 atoms): 10 s on 16 vCPUs (AMD EPYC).", "PBEsol single point, with a search for lower electronic states, in the DFT code, 5 runs (241 to 325 atoms): 18 to 28 s each on one H100.", "r²SCAN single point, with a search for lower electronic states, in the DFT code (324 atoms): 44 s on one H200.", "HSE06 single point, with a search for lower electronic states, in the DFT code, 2 runs (240 to 324 atoms): 86 to 144 s each on one H200.", "DD-PBE0 single point, with a search for lower electronic states, in the DFT code, 2 runs (240 to 324 atoms): 99 to 169 s each on one H200.", "PBEsol single point, with a search for lower electronic states, in the DFT code, 2 runs (240 to 324 atoms): 21 to 27 s each on one H200.", "r²SCAN band edges of the perfect crystal (12 atoms): 5 s on 16 vCPUs (AMD EPYC).", "HSE06 band edges of the perfect crystal (12 atoms): 14 s on 16 vCPUs (AMD EPYC).", "DD-PBE0 band edges of the perfect crystal (12 atoms): 16 s on 16 vCPUs (AMD EPYC).", "PBEsol band edges of the perfect crystal (12 atoms): 4 s on 16 vCPUs (AMD EPYC).", "r²SCAN relaxations of forms, paths and saddles in the DFT code, 43 runs (241 atoms): 152 to 5,689 s each on 16 vCPUs (AMD EPYC 9755, Intel Xeon 6975P-C, Intel Xeon Platinum 8124M, Intel Xeon Platinum 8375C, Intel Xeon Platinum 8488C)."]}